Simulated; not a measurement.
{"formula": "Ti7VN8", "space_group": "Fm-3m", "property": "dilute substitutional solute", "of": {"solute": "Al"}, "method": {"name": "r²SCAN supercell, relaxed in a fixed cell and corrected for its strain", "program": "dft", "known_error": "In pure non-magnetic metals, plain r²SCAN missed 22 measured heats of solution by 0.13 eV on average and up to 0.5, 32 changes of volume by 0.6 Å³ and up to 3.8, with transition metals' the worst, and 18 bindings with a vacancy by 0.07 eV and up to 0.2, and all three heats at saturation were 0.3 to 0.7 eV too high; no compound was checked; no magnet was checked in this functional."}, "notes": ["One atom of Al took the place of one of Ti or V or N in a ferrimagnetic supercell of 96 atoms that repeats every 10.4 Å, and the atoms were relaxed in the fixed cell. Each of five unlike sites was calculated.", "No site between the atoms was calculated. Each relaxation kept its starting symmetry, so a lower form with less would have been missed. Zero-point motion and the entropy of vibrations are left out.", "An element's sites are numbered in the order in which the structure lists them.", "The remaining notes are on the crystal's structure and ground state.", "r²SCAN can give a metal moments that are too large, or that the real one lacks, and can choose the wrong order."], "values": {"replaces": "Ti", "site": ["Ti", "4a", 0, 0, 0], "heat_of_solution_from_its_element_eV": -1.43, "chemical_potential_of_the_replaced_atom_for_that_heat_from_its_element_eV": -2.86, "heat_of_solution_at_saturation_eV": 0.8, "change_of_volume_Å3_per_solute_atom": -1.9}, "structure": {"cell": {"a": 8.452}, "sites": [["Ti", "4a", 0, 0, 0], ["Ti", "24d", 0, 0.25, 0.25], ["V", "4b", 0.5, 0.5, 0.5], ["N", "8c", 0.25, 0.25, 0.25], ["N", "24e", 0.249, 0, 0]], "relaxed_in": "r²SCAN", "starting_structure": "an ordered model of a disordered alloy, made by putting other elements into a structure from the Materials Project or the Crystallography Open Database and relaxing it with the learned potential PET-OMat"}, "ground_state": {"method": "r²SCAN", "program": "dft", "energy_above_hull_meV_per_atom": 5, "magnetic_order": "ferrimagnetic"}, "notes_on_the_results": {"notes": ["Its heat of solution on Ti1 is −1.43 eV, counted from fcc Al (space group Fm-3m), so dissolving it gives off heat. That is for the growth of the host that favours the solute most, with a chemical potential, counted from the element at 0 K, of −2.86 eV for Ti, in equilibrium with N₂ gas at 1000 K and 1 bar and solid VN from the Materials Project. It would be −1.28 eV on V, −1.28 eV on Ti2, 6.93 eV on N2 and 7.09 eV on N1, in the growth that favours each. So those differences aren't site preferences. In a growth in which the host is poorest in Ti, the Al prefers the site of Ti1 to that of V by 0.15 eV. In a growth in which the host is poorest in V, the Al prefers the site of Ti1 to that of V by 0.15 eV. In a growth in which the host is poorest in N, the Al prefers the site of Ti1 to that of V by 0.15 eV. At saturation the heat on Ti1 is 0.80 eV, with chemical potentials, counted from the elements at 0 K, of −1.12 eV for Al and −1.75 eV for Ti, in equilibrium with solid VN from the Materials Project and solid AlN from the Materials Project. The higher that is, the less dissolves.", "Relaxing moves the nearest atoms: 6 N by 0.07 Å inwards on average. By the cell's stress and the host's bulk modulus, each atom of Al would shrink the crystal by 1.9 Å³, or 20% of a mean atom's volume. The Al has next to no moment. It changes the crystal's net moment by +0.69 μB."]}, "run_times": {"this_property": ["Choice of a supercell: 2 s on 16 vCPUs (Intel Xeon).", "r²SCAN single point, 7 runs (spin-polarised): from 31 s (16 atoms, 1,080 k-points) to 9.5 min (96 atoms, 180 k-points) on 16 vCPUs, summing to 29 min.", "r²SCAN single point (96 atoms, 180 k-points, spin-polarised): 10 min on 32 vCPUs (AMD EPYC).", "r²SCAN relaxation in a fixed cell, 10 runs (96 atoms, 3×3×3 k-mesh, spin-polarised): from 1.8 min (4 steps) to 5.9 min (7 steps) on 16 vCPUs (AMD EPYC), summing to 31 min.", "Together these used 21 vCPU-hours.", "Its runs, timed or not, include those on the perfect crystal, but not any shared ones behind its elements' energies and its competing phases."]}}